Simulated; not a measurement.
{"formula": "Li2Fe2TiO5", "space_group": "P1", "property": "electric field gradients and quadrupole couplings", "method": {"name": "r²SCAN+U (U = 2.5 eV on Fe and 1.4 eV on Ti)", "program": "dft", "known_error": "In our tests on 74 crystals, none a known magnet or with a U, 83 quadrupole couplings lay typically 10% from the measured ones, but small ones can be far off, and in four salts with nearly degenerate d orbitals Fe's Mössbauer splittings were mostly 1.6 to 3 times too large."}, "notes": ["The gradients are for atoms at rest. Vzz is the tensor's principal value of largest size. A coupling is the size of eQVzz/h, for the isotope's tabulated quadrupole moment Q (Stone, IAEA, INDC(NDS)-0833, 2021). A site's number counts its element's sites in the structure's order.", "The gradients are those of the magnetic state, whose order, uneven filling of the orbitals or slight distortion can give a site a gradient or an asymmetry that the structure's symmetry forbids. Where it makes a site's atoms differ, the largest is given. An NQR line leaves out the hyperfine field of that order, which would split it.", "The remaining notes are on the crystal's structure and ground state.", "In our tests on oxides, the gap in r²SCAN with a U missed measured ones by 0.5 eV on average, and was about as often too wide as too narrow.", "r²SCAN+U can choose the wrong magnetic order, or give one to a crystal that really has none."], "caution": "Some of these results are doubtful; see the notes after them.", "values": {"sites": {"Li1": {"Vzz_1e21_V_per_m2": 0.039, "asymmetry": 0.61, "isotope": "7Li", "quadrupole_coupling_size_MHz": 0.038, "highest_NQR_line_MHz": 0.02}, "Li2": {"Vzz_1e21_V_per_m2": 0.04, "asymmetry": 0.95, "isotope": "7Li", "quadrupole_coupling_size_MHz": 0.038, "highest_NQR_line_MHz": 0.022}, "Li3": {"Vzz_1e21_V_per_m2": 0.092, "asymmetry": 0.42, "isotope": "7Li", "quadrupole_coupling_size_MHz": 0.089, "highest_NQR_line_MHz": 0.046}, "Li4": {"Vzz_1e21_V_per_m2": 0.084, "asymmetry": 0.45, "isotope": "7Li", "quadrupole_coupling_size_MHz": 0.081, "highest_NQR_line_MHz": 0.042}, "Fe1": {"Vzz_1e21_V_per_m2": 20.5, "asymmetry": 0.16}, "Fe2": {"Vzz_1e21_V_per_m2": 16.6, "asymmetry": 0.19}, "Fe3": {"Vzz_1e21_V_per_m2": 14.8, "asymmetry": 0.22}, "Fe4": {"Vzz_1e21_V_per_m2": 14.3, "asymmetry": 0.22}, "Ti1": {"Vzz_1e21_V_per_m2": -8.21, "asymmetry": 0.37, "Vzz_axis": "towards a neighbouring O", "isotope": "49Ti", "quadrupole_coupling_size_MHz": 49.1, "highest_NQR_line_MHz": 10.4}, "Ti2": {"Vzz_1e21_V_per_m2": -3.38, "asymmetry": 0.3, "Vzz_axis": "towards a neighbouring O", "isotope": "49Ti", "quadrupole_coupling_size_MHz": 20.2, "highest_NQR_line_MHz": 4.29}, "O1": {"Vzz_1e21_V_per_m2": -1.98, "asymmetry": 0.55, "isotope": "17O", "quadrupole_coupling_size_MHz": 1.23, "highest_NQR_line_MHz": 0.349}, "O2": {"Vzz_1e21_V_per_m2": -3.68, "asymmetry": 0.21, "isotope": "17O", "quadrupole_coupling_size_MHz": 2.27, "highest_NQR_line_MHz": 0.677}, "O3": {"Vzz_1e21_V_per_m2": -3.25, "asymmetry": 0.15, "isotope": "17O", "quadrupole_coupling_size_MHz": 2.01, "highest_NQR_line_MHz": 0.6}, "O4": {"Vzz_1e21_V_per_m2": -2.22, "asymmetry": 0.21, "isotope": "17O", "quadrupole_coupling_size_MHz": 1.37, "highest_NQR_line_MHz": 0.408}, "O5": {"Vzz_1e21_V_per_m2": -2.9, "asymmetry": 0.84, "isotope": "17O", "quadrupole_coupling_size_MHz": 1.8, "highest_NQR_line_MHz": 0.488}, "O6": {"Vzz_1e21_V_per_m2": -2.83, "asymmetry": 0.56, "isotope": "17O", "quadrupole_coupling_size_MHz": 1.75, "highest_NQR_line_MHz": 0.498}, "O7": {"Vzz_1e21_V_per_m2": -2.08, "asymmetry": 0.17, "isotope": "17O", "quadrupole_coupling_size_MHz": 1.29, "highest_NQR_line_MHz": 0.383}, "O8": {"Vzz_1e21_V_per_m2": -3.04, "asymmetry": 0.52, "isotope": "17O", "quadrupole_coupling_size_MHz": 1.88, "highest_NQR_line_MHz": 0.538}, "O9": {"Vzz_1e21_V_per_m2": -3.31, "asymmetry": 0.5, "isotope": "17O", "quadrupole_coupling_size_MHz": 2.05, "highest_NQR_line_MHz": 0.588}, "O10": {"Vzz_1e21_V_per_m2": -1.37, "asymmetry": 0.86, "isotope": "17O", "quadrupole_coupling_size_MHz": 0.848, "highest_NQR_line_MHz": 0.23}}}, "structure": {"cell": {"a": 5.14, "b": 5.15, "c": 7.836, "alpha": 71.06, "beta": 83.71, "gamma": 69.97}, "sites": [["Li", "1a", 0, 0, 0], ["Li", "1a", -0.0018, 0.1966, 0.6083], ["Li", "1a", 0.4942, 0.2634, 0.4159], ["Li", "1a", 0.5137, 0.6842, 0.6094], ["Fe", "1a", 0.0293, 0.6054, 0.8053], ["Fe", "1a", 0.5087, 0.485, 0.0158], ["Fe", "1a", 0.502, 0.8801, 0.2178], ["Fe", "1a", 0.9947, 0.3859, 0.212], ["Ti", "1a", 0.0161, 0.7806, 0.4151], ["Ti", "1a", 0.5089, 0.0881, 0.7977], ["O", "1a", 0.2313, 0.0126, 0.4196], ["O", "1a", 0.2444, 0.6218, 0.2252], ["O", "1a", 0.258, 0.4293, 0.609], ["O", "1a", 0.2693, 0.2171, 1.0021], ["O", "1a", 0.2673, 0.8551, 0.8097], ["O", "1a", 0.7249, 0.3254, 0.8149], ["O", "1a", 0.7484, 0.7609, 0.9935], ["O", "1a", 0.7484, 0.9437, 0.6118], ["O", "1a", 0.7757, 0.1181, 0.2283], ["O", "1a", 0.7692, 0.5698, 0.4129]], "relaxed_in": "r²SCAN+U (U = 2.5 eV on Fe and 1.4 eV on Ti)", "starting_structure": "a calculated one from the Materials Project"}, "ground_state": {"method": "r²SCAN+U", "program": "dft", "energy_above_hull_meV_per_atom": 45, "magnetic_order": "antiferromagnetic"}, "notes_on_the_results": {"notes": ["Where the asymmetry is near 1, Vzz's sign and axis say little.", "The remaining notes are on the crystal's structure and ground state.", "Another structure of this formula, one from the Materials Project in space group P1 too but with its atoms arranged differently, lies 13 meV per atom below the crystal.", "The lowest calculated mixture of competing phases rests on the fitted energy of Fe, with which that metal's compounds are usually off by 0.1 eV for each of its atoms, and seldom by over 0.3. Alloys and other metal-rich compounds of Fe are left out in r²SCAN+U, and one of them might lower the mixture.", "The electrons with a U may settle in several states, and this is the lowest that a search found in this cell."]}, "run_times": {"this_property": ["r²SCAN+U single point with electric field gradients (40 atoms, 128 k-points, spin-polarised): 4.2 min on 16 vCPUs (Intel Xeon)."]}}